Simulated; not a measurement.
{"formula": "CrMn3", "space_group": "P-4m2", "property": "magnetic ground state among collinear orders", "method": {"name": "r²SCAN", "program": "dft", "known_error": "On metals of V to Ni other than oxides and halides in our tests, it told rightly whether a magnet has a net moment or is an antiferromagnet in 82 of 96, made strong magnets' net moments 14% too large on average, and gave moments to 13 of 22 that have no magnetic order. Its competing phases and elements may have used any of our builds. Put on one zero, their energies agreed within 0.13 meV per atom in nine of ten, but about one magnetic run in fifty ended in another state."}, "notes": ["The moments are spins alone, and a site's is that within a sphere whose radius is about 0.4 of its atom's shortest bond.", "A label such as Mn2 counts that element's sites, in the structure's order.", "Moments that are too large can reverse the polarisation's sign, as they do in iron.", "r²SCAN puts the magnetic metals Cr, Fe and Co too low in energy beside many of their compounds, so one that has been made can seem unstable, most of all where that element is among its competing phases.", "In our tests r²SCAN made most magnetic metals' net moments too large, a few by over half. A weak moment can be several times too large, and even a large one may not be real.", "r²SCAN's large moments on Mn made several metals' volumes over 5% too large in our tests."], "caution": "Some of these results are doubtful; see the notes after them.", "structure": {"cell": {"a": 4.965, "c": 4.771}, "sites": [["Cr", "2g", 0, 0.5, 0.2257], ["Mn", "1a", 0, 0, 0], ["Mn", "1d", 0, 0, 0.5], ["Mn", "4k", 0.252, 0.5, 0.7415]], "relaxed_in": "r²SCAN", "starting_structure": "a calculated one from the Alexandria database"}, "values": {"magnetic_order": "ferrimagnetic", "kind_of_order_is_decided_in_this_method": true, "net_moment_μB_per_formula_unit": 3.74, "magnetisation_T": 0.74, "site_moments_μB": {"Cr": -3.23, "Mn2": -3.67, "Mn1": 3.33, "Mn3": 3.6}, "spin_polarisation_at_fermi_level_percent": -12, "list_of_orders": [{"order": "the ground state's order (spins opposed in 1/3 of the Mn–Mn pairs at 2.46 Å, 5/6 of the Cr–Mn pairs at 2.75 Å and none of the Cr–Cr pairs at 4.25 Å)", "energy_meV_per_magnetic_atom": -4.9}, {"order": "Cr opposed to Mn (spins opposed in none of the Mn–Mn pairs at 2.46 Å, all of the Cr–Mn pairs at 2.75 Å and none of the Cr–Cr pairs at 4.25 Å)", "energy_meV_per_magnetic_atom": 0}, {"order": "spins opposed in 2/3 of the Mn–Mn pairs at 2.46 Å, 2/3 of the Cr–Mn pairs at 2.75 Å and none of the Cr–Cr pairs at 4.25 Å", "energy_meV_per_magnetic_atom": 31}, {"order": "spins opposed in all of the Mn–Mn pairs at 2.46 Å, half of the Cr–Mn pairs at 2.75 Å and none of the Cr–Cr pairs at 4.25 Å", "energy_meV_per_magnetic_atom": 44}]}, "ground_state": {"method": "r²SCAN", "program": "dft", "energy_above_hull_meV_per_atom": 118}, "notes_on_the_results": {"notes": ["By their coarse meshes of k-points, the list's energies can be several meV off.", "The polarisation is averaged over about 0.1 eV, and is negative since it favours the minority spin.", "The crystal's relaxation began in space group Pm-3n with 8 atoms in the primitive cell, and didn't keep that symmetry.", "Another structure of this formula, one built by analogy in space group Fm-3m, lies 98 meV per atom below the crystal.", "Spins are opposed in all of the Mn1–Mn2 pairs at 2.39 Å and in none of the Mn3–Mn3 pairs at 2.46 Å.", "This is the lowest state found from 23 collinear starts. The list's distances and energies, per Cr or Mn atom, are from rougher runs with fewer k-points, on the structure relaxed from parallel spins. With the two compared states relaxed and with the full k-points, this state lies 25 meV per Cr or Mn atom below the state that parallel spins led to. Some spins of a parallel start turned over by themselves, so there is no relaxed parallel state to compare with. The list leaves out further states, from +96 up.", "By our own fit to the orders' energies, the couplings compete. So a non-collinear order, which this search leaves out, is likely to be lower.", "This order ends lower than in the list, after a relaxation that strains the crystal by up to 2.9% and shifts atoms by up to 0.12 Å."]}}